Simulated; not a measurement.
{"formula": "Ba2ZnSb2", "space_group": "Cmc2_1", "property": "electric field gradients and quadrupole couplings", "method": {"name": "r²SCAN+rVV10", "program": "dft", "known_error": "In our tests on 74 crystals, 83 quadrupole couplings of various elements lay typically 10% from the measured ones, and within 25% four times in five, though small ones can be far off."}, "notes": ["The gradients are for atoms at rest. Vzz is the tensor's principal value of largest size. A coupling is the size of eQVzz/h, for the isotope's tabulated quadrupole moment Q (Stone, IAEA, INDC(NDS)-0833, 2021). A site's number counts its element's sites in the structure's order.", "Spin–orbit coupling is left out, which can move the gradients at and beside Sb. In our tests it moved some heavy elements' by next to nothing, and Bi's in Bi₂Se₃ by over half.", "The remaining notes are on the crystal's structure and ground state.", "Without spin–orbit coupling, a narrow gap in r²SCAN+rVV10 of a compound of Sb, Te, Hg or Tl can be too wide as well as too narrow.", "With spin–orbit coupling a gap in r²SCAN+rVV10 is usually too narrow, so it needn't be nearer the real one than the gap without."], "caution": "Some of these results are doubtful; see the notes after them.", "values": {"sites": {"Ba1": {"Vzz_1e21_V_per_m2": 5.84, "asymmetry": 0.48, "isotope": "137Ba", "quadrupole_coupling_size_MHz": 33.3, "highest_NQR_line_MHz": 17.3}, "Ba2": {"Vzz_1e21_V_per_m2": 8.7, "asymmetry": 0.44, "isotope": "137Ba", "quadrupole_coupling_size_MHz": 49.6, "highest_NQR_line_MHz": 25.6}, "Zn": {"Vzz_1e21_V_per_m2": -2.28, "asymmetry": 0.5, "isotope": "67Zn", "quadrupole_coupling_size_MHz": 6.72, "highest_NQR_line_MHz": 1.93}, "Sb1": {"Vzz_1e21_V_per_m2": -17.7, "asymmetry": 0.87, "Vzz_axis": "at 86° to its shortest bond (to Zn)", "isotope": "121Sb", "quadrupole_coupling_size_MHz": 232, "highest_NQR_line_MHz": 62.6}, "Sb2": {"Vzz_1e21_V_per_m2": -22.2, "asymmetry": 0.92, "Vzz_axis": "along a", "isotope": "121Sb", "quadrupole_coupling_size_MHz": 292, "highest_NQR_line_MHz": 78.1}}}, "structure": {"cell": {"a": 4.772, "b": 17.942, "c": 8.403}, "sites": [["Ba", "4a", 0, 0.0328, 0], ["Ba", "4a", 0, 0.2096, 0.3168], ["Zn", "4a", 0, 0.4134, 0.1423], ["Sb", "4a", 0, 0.1607, 0.7083], ["Sb", "4a", 0, 0.4373, 0.7944]], "relaxed_in": "r²SCAN+rVV10", "starting_structure": "a calculated one from the Alexandria database"}, "ground_state": {"method": "r²SCAN+rVV10", "program": "dft", "energy_above_hull_meV_per_atom": 61, "magnetic_order": "none"}, "notes_on_the_results": {"notes": ["By Löwdin's projections, Sb1's p orbital along the axis of Vzz holds 1.44 electrons, and the two across it 1.36 each on average; Sb2's p orbital along the axis of Vzz holds 1.39 electrons, and the two across it 1.32 each on average. These counts move charge from anions to cations, so they compare only between sites with like neighbours, and to about 0.03 electron. In our tests an imbalance of under 0.2 electron followed the gradient poorly.", "Where the asymmetry is near 1, Vzz's sign and axis say little.", "The remaining notes are on the crystal's structure and ground state.", "The crystal lies 61 meV per atom above another structure of this formula, a measured one (COD 4315626) in space group Ibam."]}, "run_times": {"this_property": ["r²SCAN+rVV10 single point with electric field gradients (10 atoms, 144 k-points): 40 s on 4 vCPUs (AMD EPYC).", "r²SCAN+rVV10 single point (10 atoms, 144 k-points): 52 s on 4 vCPUs (AMD EPYC).", "Together these used 6.1 vCPU-minutes."]}}